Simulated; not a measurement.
{"material": "amorphous SiO₂/largely crystalline HfO₂ with an oxide layer of 50% Bi and 50% Rb", "family": "dipole layers between amorphous silica and largely crystalline hafnia", "design": {"dopant": "Rb", "codopant": "Bi", "share": 50}, "added_cations_1e14_per_cm2": {"Bi": 3.63, "Rb": 3.63}, "method": "Learned potentials made this structure. NEP89 quenched the two films, and PET-MAD relaxed them, and then, with every mass set to 25 u, melted the middle of the stack at 5000 K, held it at 3200 K for 4.5 ps, cooled it to 1400 K in 9 ps and then to 100 K, and relaxed it. r²SCAN at 500 eV (PAW, Γ point, dipole correction) then relaxed it for up to 12 steps, towards 0.12 eV/Å. Atoms tagged 0 stayed where the potentials put them, and those tagged 2 moved as one body. The undoped stacks' and crystalline oxides' values were calculated beforehand in the DFT code, with the same PAW files. A threshold shift is the vacuum step of a blank, which is the same stack with a layer of HfO₂, less this stack's.", "check_against_measurements": "This method missed its check: for six elements, differences between mean shifts were 0.32 V off, where 0.25 was allowed and predicting no change gives 0.44. That supports a large change's direction, and not its size. The other quantities are unchecked. No measured shift was compared for Bi. No measured shift was compared for Rb.", "limits": "There is no silicon channel, gate metal or fixed charge, and the layer was put at the interface by hand. The potentials have no explicit long-range electrostatics. PET-MAD's energies favour large dipoles more than r²SCAN's do, so it probably exaggerates differences between layers. The slab's free faces can set its gap. The melt's height is fixed by an assumed volume for each oxide, which the added thickness mostly repeats.", "note": "This is one small glass. Its step scatters from glass to glass by 0.6 to 1.2 V, depending on the layer, so only the mean of many is a prediction. A state's shares are as the DFT code divides it among the atoms, and another division would give other shares.", "zero_of_the_shifts": "The blank only adds HfO₂ to HfO₂, which should shift nothing, yet its vacuum step lies 0.26 ± 0.05 V from that of the stack with no layer, for an unknown cause. So the zero of these shifts is unsure by about that much, and those from the blank were mostly more negative than the measured ones.", "threshold_shift_of_all_cells_V": {"mean": -1.422, "standard_error": 0.084, "cells": 125, "mean_from_the_stack_with_no_layer": -1.171}, "r2SCAN": {"vacuum_step_hafnia_less_silica_eV": 0.843, "slab_gap_eV": 3.315, "highest_filled_state_shares": {"O": 0.95, "Si": 0.0, "Hf": 0.05, "Rb": 0.0, "Bi": 0.0}, "lowest_empty_state_shares": {"O": 0.55, "Si": 0.08, "Hf": 0.03, "Rb": 0.09, "Bi": 0.25}, "threshold_shift_V": -2.771, "largest_force_left_eV_per_angstrom": 0.344, "dopants": {"Bi": {"effective_coordination_number": 3.44, "oxygen_bond_angstrom": 2.164, "share_of_its_oxygens_on_Si": 0.17, "share_of_its_oxygens_on_Hf": 0.83}, "Rb": {"effective_coordination_number": 4.09, "oxygen_bond_angstrom": 2.919, "share_of_its_oxygens_on_Si": 0.53, "share_of_its_oxygens_on_Hf": 0.47}}, "Si_O_Si_bridges": 46, "oxygens_on_one_Si": 4, "O_O_bonds": 0}, "structure_from_the_learned_potentials": {"cell_angstrom": [10.5, 10.5, 30.0], "elements": "O O O O Si O O Si Si Si O O Si O O O O Si Si O O O O O Si Si O Si O O O O O Si Si Si O Si Si Si Si O O O O O O Si O O O O O O O O O O Si Si Si O O Si O O Si O O O Si O O O O O Hf O O Hf O O O O Hf O O O O O O O Hf O Hf O Hf O O Hf O O Hf Hf Hf Hf O Hf Hf O O Hf O O Hf O O O O O O Hf Hf O Hf O O O O O Hf Hf Hf O O Hf O Hf O O Hf O O O Rb Bi Bi O O O Rb O Rb O O O Bi Bi O Rb", "tags": "1011010000011000100100010110010101111111100011011001010111101110100100012111122221221221111122111222111211122112121221212111211212122222122112221111111111111111", "positions_angstrom": [[2.839, 7.132, 9.991], [8.428, 9.501, 7.638], [1.204, 2.423, 9.889], [1.102, 6.13, 13.236], [6.46, 1.243, 6.161], [7.724, 7.054, 12.103], [7.334, 5.438, 5.878], [0.918, 10.482, 6.676], [5.293, 10.36, 8.406], [8.407, 6.592, 6.337], [3.147, 2.494, 6.244], [9.359, 4.977, 12.473], [6.799, 8.084, 11.283], [2.041, 4.934, 6.215], [6.105, 4.55, 8.128], [6.341, 0.931, 7.754], [5.24, 0.12, 9.979], [0.314, 2.493, 8.488], [7.405, 8.448, 8.333], [3.891, 9.878, 12.291], [0.814, 1.424, 7.398], [8.409, 8.034, 5.506], [5.873, 8.886, 7.945], [4.562, 5.137, 10.4], [0.693, 5.272, 7.082], [5.347, 10.305, 12.955], [5.573, 1.316, 12.241], [3.574, 0.929, 6.29], [9.287, 2.164, 8.881], [5.329, 2.776, 9.993], [3.861, 0.274, 7.765], [1.672, 8.68, 12.609], [2.281, 0.068, 5.778], [0.646, 9.443, 9.477], [2.299, 7.272, 13.316], [0.435, 5.044, 12.235], [8.671, 6.575, 14.483], [1.286, 6.691, 9.792], [9.069, 1.237, 10.194], [8.079, 5.788, 13.174], [2.358, 9.987, 11.856], [7.872, 6.982, 7.829], [10.147, 10.115, 5.727], [5.003, 0.852, 5.492], [5.655, 2.959, 18.669], [0.308, 7.956, 10.01], [0.218, 3.897, 7.747], [5.931, 1.425, 10.664], [1.745, 0.989, 12.231], [9.927, 5.966, 6.311], [1.153, 6.205, 8.31], [5.368, 7.536, 10.775], [7.592, 0.254, 5.501], [1.992, 9.912, 10.273], [3.555, 4.084, 8.255], [7.516, 1.22, 10.507], [3.53, 6.592, 12.408], [6.815, 4.909, 13.438], [0.891, 2.191, 11.494], [6.264, 4.364, 6.496], [4.075, 6.611, 10.879], [9.869, 10.343, 9.933], [0.84, 5.478, 10.738], [4.898, 4.13, 9.169], [9.804, 1.817, 11.541], [6.743, 2.852, 6.047], [3.355, 4.049, 6.63], [1.126, 3.542, 12.383], [0.94, 9.397, 7.88], [4.732, 4.597, 5.941], [8.635, 9.6, 6.029], [7.577, 8.542, 9.939], [4.542, 9.603, 22.693], [8.348, 6.087, 18.975], [3.14, 7.842, 20.85], [5.179, 9.686, 19.14], [9.662, 4.436, 19.086], [7.31, 0.856, 24.453], [2.013, 9.601, 22.487], [0.77, 2.603, 24.075], [7.31, 7.859, 24.464], [8.37, 7.909, 20.83], [7.31, 4.352, 24.459], [4.867, 4.357, 24.501], [4.505, 1.135, 18.833], [4.867, 7.851, 24.504], [4.546, 2.605, 22.688], [3.086, 6.017, 18.858], [0.608, 0.852, 20.628], [8.437, 4.307, 20.831], [5.846, 4.404, 20.782], [0.272, 2.543, 18.813], [6.015, 2.604, 24.082], [9.789, 9.602, 22.696], [4.386, 4.469, 19.329], [0.667, 4.377, 20.507], [6.968, 2.725, 20.436], [4.868, 0.856, 24.504], [7.262, 6.112, 22.504], [6.014, 9.603, 24.085], [3.143, 4.376, 20.91], [5.606, 6.061, 18.827], [9.622, 0.872, 19.186], [0.765, 6.104, 24.078], [1.751, 2.576, 20.337], [1.696, 9.564, 20.322], [6.197, 0.904, 17.398], [3.427, 7.853, 22.973], [6.01, 6.104, 24.085], [9.419, 4.409, 16.983], [4.594, 8.18, 17.057], [8.674, 7.855, 22.986], [5.878, 1.061, 20.551], [7.26, 9.605, 22.5], [6.987, 6.154, 20.406], [4.544, 6.105, 22.685], [10.123, 4.357, 24.506], [8.398, 0.875, 20.803], [2.064, 7.857, 24.451], [5.852, 7.838, 20.616], [9.79, 6.107, 22.692], [1.729, 6.149, 20.342], [6.765, 9.673, 20.449], [3.132, 0.803, 20.562], [3.43, 4.355, 22.97], [3.434, 0.702, 17.221], [2.613, 8.902, 18.649], [2.017, 2.606, 22.487], [3.111, 2.852, 18.841], [2.064, 4.35, 24.444], [4.382, 7.77, 19.082], [3.432, 0.854, 22.97], [8.678, 4.356, 22.985], [10.124, 0.855, 24.504], [9.793, 2.607, 22.692], [0.769, 9.601, 24.077], [0.576, 7.842, 20.591], [8.681, 0.855, 22.982], [2.064, 0.851, 24.441], [9.299, 7.847, 17.03], [9.577, 7.832, 19.117], [2.014, 6.11, 22.491], [10.121, 7.852, 24.508], [7.266, 2.609, 22.498], [9.328, 9.219, 13.432], [10.12, 6.205, 16.082], [7.415, 2.596, 16.894], [8.821, 0.884, 16.846], [0.335, 6.156, 18.706], [6.526, 9.348, 12.265], [4.521, 3.769, 13.032], [0.112, 9.66, 18.857], [5.572, 7.054, 14.903], [2.776, 7.468, 14.778], [5.446, 10.24, 14.507], [8.257, 2.673, 18.819], [2.915, 9.28, 16.559], [7.339, 9.757, 16.81], [8.018, 9.57, 18.826], [1.521, 2.542, 16.453]]}, "structure_after_r2SCAN": {"cell_angstrom": [10.5, 10.5, 30.0], "elements": "O O O O Si O O Si Si Si O O Si O O O O Si Si O O O O O Si Si O Si O O O O O Si Si Si O Si Si Si Si O O O O O O Si O O O O O O O O O O Si Si Si O O Si O O Si O O O Si O O O O O Hf O O Hf O O O O Hf O O O O O O O Hf O Hf O Hf O O Hf O O Hf Hf Hf Hf O Hf Hf O O Hf O O Hf O O O O O O Hf Hf O Hf O O O O O Hf Hf Hf O O Hf O Hf O O Hf O O O Rb Bi Bi O O O Rb O Rb O O O Bi Bi O Rb", "tags": "1011010000011000100100010110010101111111100011011001010111101110100100012111122221221221111122111222111211122112121221212111211212122222122112221111111111111111", "positions_angstrom": [[2.786, 7.062, 10.038], [8.428, 9.501, 7.638], [1.176, 2.433, 9.907], [1.264, 6.078, 13.32], [6.46, 1.243, 6.161], [7.486, 6.903, 11.959], [7.334, 5.438, 5.878], [0.918, 10.482, 6.676], [5.293, 10.36, 8.406], [8.407, 6.592, 6.337], [3.147, 2.494, 6.244], [9.378, 5.146, 12.669], [6.702, 8.104, 11.263], [2.041, 4.934, 6.215], [6.105, 4.55, 8.128], [6.341, 0.931, 7.754], [5.219, 0.124, 9.969], [0.314, 2.493, 8.488], [7.405, 8.448, 8.333], [3.853, 9.983, 12.245], [0.814, 1.424, 7.398], [8.409, 8.034, 5.506], [5.873, 8.886, 7.945], [4.605, 5.148, 10.401], [0.693, 5.272, 7.082], [5.292, 10.405, 12.88], [5.596, 1.394, 12.175], [3.574, 0.929, 6.29], [9.287, 2.164, 8.881], [5.331, 2.762, 9.917], [3.861, 0.274, 7.765], [1.726, 8.637, 12.61], [2.281, 0.068, 5.778], [0.634, 9.429, 9.479], [2.413, 7.29, 13.396], [0.434, 5.102, 12.33], [8.704, 7.216, 14.231], [1.234, 6.664, 9.818], [9.057, 1.221, 10.174], [8.096, 6.049, 13.277], [2.305, 9.976, 11.863], [7.872, 6.982, 7.829], [10.147, 10.115, 5.727], [5.003, 0.852, 5.492], [5.284, 4.057, 18.321], [0.268, 7.944, 9.979], [0.218, 3.897, 7.747], [5.931, 1.437, 10.605], [1.636, 0.963, 12.234], [9.927, 5.966, 6.311], [1.153, 6.205, 8.31], [5.263, 7.65, 10.666], [7.592, 0.254, 5.501], [1.974, 9.894, 10.27], [3.555, 4.084, 8.255], [7.5, 1.176, 10.439], [3.62, 6.595, 12.448], [6.99, 5.095, 13.895], [0.827, 2.202, 11.514], [6.264, 4.364, 6.496], [4.069, 6.613, 10.897], [9.868, 10.345, 9.909], [0.74, 5.496, 10.789], [4.898, 4.13, 9.169], [9.737, 1.828, 11.533], [6.743, 2.852, 6.047], [3.355, 4.049, 6.63], [1.032, 3.545, 12.415], [0.94, 9.397, 7.88], [4.732, 4.597, 5.941], [8.635, 9.6, 6.029], [7.538, 8.578, 9.94], [4.162, 10.703, 22.339], [7.986, 7.16, 18.577], [2.766, 8.971, 20.476], [4.779, 10.815, 18.866], [9.297, 5.485, 18.787], [6.931, 1.957, 24.098], [1.633, 10.701, 22.132], [0.391, 3.703, 23.721], [6.93, 8.959, 24.11], [8.022, 8.953, 20.477], [6.93, 5.452, 24.105], [4.487, 5.457, 24.147], [4.141, 2.26, 18.456], [4.487, 8.951, 24.15], [4.166, 3.705, 22.334], [2.75, 7.138, 18.529], [0.236, 1.899, 20.267], [8.046, 5.431, 20.484], [5.462, 5.514, 20.438], [-0.086, 3.606, 18.485], [5.636, 3.704, 23.727], [9.409, 10.703, 22.342], [4.019, 5.552, 18.992], [0.29, 5.457, 20.177], [6.579, 3.837, 20.084], [4.489, 1.956, 24.15], [6.882, 7.212, 22.149], [5.634, 10.703, 23.73], [2.758, 5.464, 20.546], [5.262, 7.152, 18.467], [9.244, 1.931, 18.807], [0.385, 7.204, 23.723], [1.372, 3.636, 19.985], [1.351, 10.652, 19.908], [5.826, 2.001, 16.975], [3.048, 8.954, 22.618], [5.63, 7.204, 23.73], [9.175, 5.392, 16.677], [4.696, 9.406, 16.802], [8.295, 8.955, 22.632], [5.48, 2.193, 20.184], [6.88, 10.705, 22.145], [6.656, 7.245, 20.06], [4.164, 7.206, 22.33], [9.743, 5.457, 24.152], [8.0, 1.938, 20.429], [1.684, 8.957, 24.096], [5.496, 8.93, 20.293], [9.411, 7.207, 22.337], [1.367, 7.227, 19.999], [6.394, 10.803, 20.127], [2.75, 1.889, 20.143], [3.05, 5.455, 22.615], [3.136, 1.751, 16.746], [2.331, 9.951, 18.155], [1.637, 3.706, 22.132], [2.734, 3.928, 18.469], [1.684, 5.451, 24.09], [4.068, 8.861, 18.813], [3.052, 1.954, 22.616], [8.298, 5.456, 22.63], [9.744, 1.955, 24.15], [9.413, 3.707, 22.338], [0.389, 10.701, 23.722], [0.224, 8.934, 20.185], [8.301, 1.955, 22.627], [1.684, 1.952, 24.086], [9.041, 8.832, 16.62], [9.209, 8.926, 18.743], [1.634, 7.21, 22.137], [9.742, 8.952, 24.154], [6.886, 3.71, 22.144], [9.047, 9.952, 13.861], [10.088, 7.162, 15.956], [7.268, 3.614, 16.497], [8.541, 1.947, 16.62], [-0.014, 7.208, 18.355], [6.446, 9.356, 12.296], [4.718, 3.843, 13.386], [-0.23, 10.734, 18.46], [5.76, 7.116, 15.689], [2.913, 7.606, 14.831], [5.314, 10.585, 14.427], [7.903, 3.778, 18.506], [2.906, 10.292, 16.139], [6.704, 10.689, 16.512], [7.618, 10.574, 18.5], [1.091, 3.578, 16.075]]}, "run_times": ["melt and quench of 2 cells with the learned potential PET-MAD, 64 runs (160 atoms): 1,852 to 6,949 s each on 4 vCPUs (AMD EPYC, Intel Xeon).", "r²SCAN relaxation, 125 runs (160 atoms): 99 to 931 s each on 16 vCPUs (AMD EPYC, Intel Xeon).", "HSE06 single point, 3 runs (160 atoms): 389 to 431 s each on 16 vCPUs (AMD EPYC)."]}